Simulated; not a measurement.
{"formula": "HfZr3P4", "space_group": "Pm-3m", "property": "electric field gradients and quadrupole couplings", "method": {"name": "r²SCAN", "program": "dft", "known_error": "In our tests on 74 crystals, 83 quadrupole couplings of various elements lay typically 10% from the measured ones, and within 25% four times in five, though small ones can be far off."}, "notes": ["The gradients are for atoms at rest. Vzz is the tensor's principal value of largest size. A coupling is the size of eQVzz/h, for the isotope's tabulated quadrupole moment Q (Stone, IAEA, INDC(NDS)-0833, 2021). A site's number counts its element's sites in the structure's order.", "Spin–orbit coupling is left out, which can move the gradients at and beside Hf. In our tests it moved some heavy elements' by next to nothing, and Bi's in Bi₂Se₃ by over half."], "caution": "Some of these results are doubtful; see the notes after them.", "values": {"sites": {"Hf": {"Vzz_1e21_V_per_m2": 0.0}, "Zr": {"Vzz_1e21_V_per_m2": -0.22, "asymmetry": 0.0, "Vzz_axis": "along ⟨100⟩ (towards a neighbouring P)", "isotope": "91Zr", "quadrupole_coupling_size_MHz": 0.944, "highest_NQR_line_MHz": 0.283}, "P1": {"Vzz_1e21_V_per_m2": 0.0}, "P2": {"Vzz_1e21_V_per_m2": 0.35, "asymmetry": 0.0}}}, "structure": {"cell": {"a": 5.274}, "sites": [["Hf", "1a", 0, 0, 0], ["Zr", "3c", 0, 0.5, 0.5], ["P", "1b", 0.5, 0.5, 0.5], ["P", "3d", 0.5, 0, 0]], "relaxed_in": "r²SCAN", "starting_structure": "a calculated one from the Alexandria database"}, "ground_state": {"method": "r²SCAN", "program": "dft", "energy_above_hull_meV_per_atom": 57, "magnetic_order": "none"}, "notes_on_the_results": {"notes": ["At Zr, a coarser mesh of k-points changes the gradient by 5%.", "Among the atoms of Zr, Vzz lies along 3 different directions.", "At P2, a coarser mesh of k-points may change the gradient by up to a quarter, or by 0.04 × 10²¹ V/m² where it is small.", "The remaining notes are on the crystal's structure and ground state.", "Another structure of this formula, one from OQMD in space group P3m1, lies 56 meV per atom below the crystal."]}, "run_times": {"this_property": ["r²SCAN single point with electric field gradients, 2 runs (8 atoms): 23 s (2,916 k-points) and 26 s (1,372 k-points) on 4 vCPUs (Intel Xeon)."]}}